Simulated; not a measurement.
{"formula": "GaSe", "space_group": "P-6m2", "property": "point defect", "of": {"defect": "Ga vacancy", "site": ["Ga", "2g", 0, 0, 0.0757]}, "method": {"name": "r²SCAN+rVV10 supercell at one k-point, searched from several starting structures in PBEsol, corrected for its size, and set against HSE06's band edges", "program": "VASP 6.6.1, with our DFT code for the band edges and the permittivity, and pydefect 0.10.1 for the correction", "known_error": "This sort of defect wasn't checked systematically, but donors' levels deeper than 0.1 eV were 0.4 eV from measured ones on average, and anion vacancies' 0.6 eV; formation energies were 0.5 eV off for Schottky and Frenkel pairs, nearly all in halides, and a like calculation of neutral oxygen vacancies was 0.8 eV off."}, "notes": ["Two or more of the vacancy's holes can bond the anions around it in many ways, and the search began from few of those. In our tests on cations' vacancies a wider one lowered some states by over 1 eV, and changed the stable charges of 25 of 38, mostly by adding a positive one low in the gap. So at the charges that hold that many holes the energy may be too high, and a stable charge or a level may be missing or wrong.", "The remaining notes are on the crystal's structure and ground state.", "The gap in r²SCAN+rVV10 is typically 20 to 30% too narrow, by our tests."], "caution": "Some of these results are doubtful; see the notes after them.", "structure": {"cell": {"a": 3.755, "c": 16.06}, "sites": [["Ga", "2g", 0, 0, 0.0757], ["Ga", "2h", "1/3", "2/3", 0.4243], ["Se", "2g", 0, 0, 0.3523], ["Se", "2i", "2/3", "1/3", 0.1478]], "relaxed_in": "r²SCAN+rVV10", "starting_structure": "a measured one from the Crystallography Open Database"}, "values": {"host_band_gap_eV": 1.84, "stable_charges": [0, -1, -2, -3], "further_charges_may_be_stable": true, "transition_levels": [{"charges": "0/-1", "above_valence_band_eV": 0.06, "below_conduction_band_eV": 1.78, "kind": "shallow acceptor"}, {"charges": "-1/-2", "above_valence_band_eV": 1.6, "below_conduction_band_eV": 0.24}, {"charges": "-2/-3", "above_valence_band_eV": 1.67, "below_conduction_band_eV": 0.17}], "formation_energy_with_fermi_level_at_valence_band_top_eV": {"+1": 2.87, "0": 2.41, "-1": 2.47, "-2": 4.07, "-3": 5.75}, "formation_energy_with_fermi_level_in_mid_gap_eV": 1.55, "growth_for_these_energies": {"favours_the_defect": "most", "chemical_potentials_from_elements_at_0_K_eV": {"Ga": -0.59}, "in_equilibrium_with": ["solid Ga₂Se₃ from the Materials Project"]}, "opposite_growth": {"chemical_potentials_from_elements_at_0_K_eV": {"Ga": 0.0}, "in_equilibrium_with": ["elemental Ga"], "adds_to_formation_energy_eV": 0.59}, "unpaired_electrons": {"-1": 0, "-2": 1, "-3": 0}, "capture_of_a_carrier": {"charge_before": -2, "captures": "hole", "zero_phonon_line_eV": 1.6, "relaxation_energy_eV": 0.34, "mean_phonon_energy_meV": 13, "huang_rhys_factor": 26.8, "classical_barrier_to_nonradiative_capture_eV": 1.19, "emission_peak_if_radiative_eV": 1.27, "emission_width_at_300_K_eV": 0.31}}, "ground_state": {"method": "r²SCAN+rVV10", "program": "our DFT code", "energy_above_hull_meV_per_atom": 0, "magnetic_order": "none"}, "notes_on_the_results": {"notes": ["Charges from +3 to −3 were calculated, in a supercell of 56 atoms whose images lie 9.9 Å apart. There, at one mean-value k-point, away from Γ, VASP relaxed 23 defect structures with PBEsol, and then, with r²SCAN+rVV10, the best at each charge that the defect held. A relaxation stops, often at its first step in the second functional, once it is predicted to gain under 4 meV more in the first or 8 meV in the second, and that gain is counted. One that runs out of steps may have up to 50 meV left. The size correction (after Kumagai and Oba) uses a static permittivity taken as 6.1 to 10.4 by axis. In our DFT code's perturbation theory with r²SCAN a polar vibration is too near zero in frequency to fix the permittivity, and that vibration is taken as real and very soft. Of two sites it is on the one that is lowest at a charge of +1, by 0.00 eV in PBEsol. Its other charges were started only there, and on another site its levels may differ.", "Aligned by the mean electrostatic potential, HSE06's valence-band top lies 0.18 eV below r²SCAN+rVV10's, and its conduction-band bottom 0.26 eV above r²SCAN+rVV10's, whose gap is 1.40 eV with the supercell's settings. Unless it is said below, a deep level stays put while those edges move, so its depth changes by that edge's shift.", "The level (0/−1) is shallow: no deeper state of its hole was found by a search that began in PBEsol, and a hydrogen-like model with a calculated band mass of 0.34 free-electron masses binds it by roughly 0.061 eV. No positive state was found to be stable in the gap (though the crossing (+1/−1) lies only 0.20 eV inside the valence band).", "At a charge of −1, one Ga atom nearby moves 1.2 Å, to lie between two empty sites, and then has 6 Se at 2.72 to 2.85 Å. At a charge of −2, with one unpaired electron and 36% of the atoms' spin on one Ga, one Ga atom nearby moves 1.2 Å, to lie between two empty sites, and then has 6 Se at 2.89 to 2.96 Å. At a charge of −3, one Ga atom nearby moves 1.0 Å, to lie between two empty sites, and then has 6 Se at 2.96 to 3.36 Å.", "At a charge of +1 it or the atoms near it can rearrange, but the best such structure that was found misses being stable by 0.46 eV where it comes nearest: one Se atom nearby moves 1.0 Å towards the site, and then has 3 Ga at 2.52 Å, while 2 other Se atoms move 0.6 to 0.7 Å towards the site.", "At a charge of −2 the defect can capture a hole from the valence-band top, which frees 1.60 eV. The atoms then move, by 4.0 amu^½ Å in mass-weighted distance, and give 0.34 eV to phonons, so the emission peaks at 1.27 eV. Of that relaxation, 0.08 eV is the correction for the cell's size, mostly for the ions' polarisation beyond it. The motion and its forces are only those within the cell. By the forces that set off that motion, the phonons' mean energy is 13 meV, and so the Huang–Rhys factor is 27. That makes the band 0.15 eV wide at half its height in the cold, and 0.31 eV at 300 K. The two states' parabolas cross 1.2 eV up, which is the classical barrier to capture without light. Any error in HSE06's gap passes into these energies. Stiff modes rule the phonons' mean energy, so the Huang–Rhys factor is a lower bound. In our tests in GaN, this method's emission peaks were 0.15 to 0.9 eV too low.", "That near the conduction-band bottom, and at so high a charge, (−1/−2) and (−2/−3) may not lie in the gap at all, given the error of the correction for the cell's size.", "The size correction reaches 2.1 eV, so the energy at a charge of −3 is less sure. The level (−1/−2) lies inside r²SCAN's own conduction band, and would leave the gap if it moved with that edge to HSE06's. The level (−2/−3) lies inside r²SCAN's own conduction band, and would leave the gap if it moved with that edge to HSE06's. The charge −2 is stable by only 0.04 eV, which is within this method's error, so it may not be stable at all. Only the nearest neighbours are listed, so longer bonds may be left out."]}, "run_times": {"this_property": ["Our DFT code, r²SCAN single point, 2 runs (8 atoms): 8 s (72 k-points) and 13 s (300 k-points) on 4 vCPUs (AMD EPYC).", "Our DFT code, r²SCAN single point with band energies, 3 runs (8 atoms): from 9 s (128 k-points, bands at 4 k-points) to 17 s (72 k-points, bands at 56 k-points) on 4 vCPUs (AMD EPYC), summing to 36 s.", "Our DFT code, HSE06 single point with band energies (8 atoms, 98 k-points, bands at 3 k-points): 63 s on 16 vCPUs (AMD EPYC).", "Our DFT code, r²SCAN DFPT Γ-point phonons, permittivity and Born charges with their ground state (8 atoms, 128 k-points, 432-point k-mesh for the density and further k-points of its own for the field's response): 59 s on 16 vCPUs (AMD EPYC).", "pydefect, finite-size charge corrections, 26 runs: 2 to 3 s each on 4 vCPUs, summing to 58 s.", "Its runs, timed or not, include those on the perfect crystal, and any on an element, but not those behind its hull of competing phases."]}}